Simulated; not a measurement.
{"formula": "Tl2SrPu3O12", "space_group": "C2/m", "property": "magnetic ground state among collinear orders", "method": {"name": "r²SCAN", "program": "dft", "known_error": "On compounds of Ce, Yb and the actinides in our tests, it told rightly whether a magnet has a net moment or is an antiferromagnet in 29 of 41, and gave moments to 30 of 43 that have no magnetic order."}, "notes": ["The moments are spins alone, and a site's is that within a sphere whose radius is about 0.4 of its atom's shortest bond.", "A label such as Pu2 counts that element's sites, in the structure's order.", "The values with spin–orbit coupling rest on a further run, with no atom moved and the spins started along c. All the others leave it out. A small change in an actinide's spin doesn't show that the coupling matters little.", "A partly filled 5f shell has several states in r²SCAN, and a calculation can end in one that is up to 0.1 eV per atom above the lowest, with another gap and another ranking of the magnetic orders. An order of the 5f electrons can distort a crystal far more here than it really does: in our tests it strained a cubic one by 3.5%.", "The moments on plutonium are the spins alone, without the orbital moment, which opposes the spin and is usually as large or larger. The real moments on plutonium, and their order, may be quite different, or they may vanish.", "r²SCAN puts the filled 5f levels of plutonium too high and the empty ones too low, so the real gap may be much wider than r²SCAN's, as it was by 1.5 to 2 eV in our tests of three dioxides.", "The ground state's band edges weren't searched for again with spin–orbit coupling, so its gap with that may be too wide. The ground state's two gaps alone don't show whether spin–orbit coupling has inverted the bands.", "With spin–orbit coupling a gap in r²SCAN is usually too narrow, unless the bands are inverted, so it needn't be nearer the real one than the gap without."], "caution": "Some of these results are doubtful; see the notes after them.", "values": {"magnetic_order": "antiferromagnetic", "kind_of_order_is_decided_in_this_method": true, "net_moment_μB_per_formula_unit": 0.0, "site_moments_μB": {"Pu2": [1.04, -1.04], "Pu1": [1.68, -1.68], "O3": [0.07, -0.07, 0.03, -0.03], "O1": [0.09, -0.09], "O4": [0.05, -0.05]}, "with_spin_orbit": {"sizes_of_spin_moments_μB": {"Pu": {"from": 0.97, "to": 1.55}}}, "without_it_on_the_same_k_points": {"sizes_of_spin_moments_μB": {"Pu": {"from": 1.04, "to": 1.68}}}, "list_of_orders_from_another_structure_or_filling": [{"order": "spins opposed in none of the Pu–Pu pairs at 4.00 Å, all at 5.90 Å and none at 6.92 Å", "energy_meV_per_magnetic_atom": -0.1}, {"order": "parallel spins", "energy_meV_per_magnetic_atom": 0}, {"order": "spins opposed in 2/3 of the Pu–Pu pairs at 4.00 Å, 1/3 at 5.90 Å and 2/3 at 6.92 Å", "energy_meV_per_magnetic_atom": 3.9}, {"order": "spins opposed in 2/3 of the Pu–Pu pairs at 4.00 Å, 2/3 at 5.90 Å and 2/3 at 6.92 Å", "energy_meV_per_magnetic_atom": 3.9}, {"order": "the ground state's order (spins opposed in 2/3 of the Pu–Pu pairs at 4.00 Å, 1/3 at 5.90 Å and 1/3 at 6.92 Å)", "energy_meV_per_magnetic_atom": 20}]}, "structure": {"cell": {"a": 11.679, "b": 8.038, "c": 7.22, "beta": 117.06}, "sites": [["Tl", "4i", 0.4007, 0, 0.625], ["Sr", "2a", 0, 0, 0], ["Pu", "2c", 0, 0, 0.5], ["Pu", "4e", 0.25, 0.25, 0], ["O", "4i", 0.135, 0, 0.4426], ["O", "4i", 0.2632, 0, 0.1026], ["O", "8j", 0.0792, 0.1872, 0.751], ["O", "8j", 0.1565, 0.2891, 0.1416]], "relaxed_in": "r²SCAN", "starting_structure": "a calculated one from the Alexandria database"}, "ground_state": {"method": "r²SCAN", "program": "dft", "energy_above_hull_meV_per_atom": 96}, "notes_on_the_results": {"notes": ["By their coarse meshes of k-points, the list's energies can be several meV off.", "The runs in the list of orders had another structure, spin state or filling of the orbitals than the ground state, so their energies don't measure the coupling of its spins.", "The crystal's relaxation began in space group R-3m with 18 atoms in the primitive cell, and didn't keep that symmetry.", "Spins are opposed in half of the Pu1–Pu2 pairs at 4.00 Å and in all of the Pu2–Pu2 pairs at 4.02 Å. The spins form (010) layers 2.0 Å apart, two up and two down. The pairs that O bridges at over 140° are Pu–O–Pu at 4.00 Å (140°) and 4.02 Å (142°), all opposed.", "This is the lowest state found from seven collinear starts. The list's distances and energies, per Pu, are from rougher runs with fewer k-points, on the structure to which parallel spins first relaxed. With the two compared states relaxed and with the full k-points, this state lies 2.8 meV per Pu below parallel spins. The order that is lowest in the list has no final run to set against this one, so the pattern of the opposed spins is in doubt. The list leaves out further states, from +21 up.", "This order ends lower than in the list, after a relaxation that strains the crystal by up to 1.4% and shifts atoms by up to 0.12 Å.", "Parallel spins gain 53 meV per Pu by a distortion that changes the crystal's symmetry, to which an opposed order led, and the comparison allows for that. Much of that gain may come from another filling of the f orbitals, and not from the atoms' moves."]}}